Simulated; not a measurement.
{"formula": "Li2In2SiSe6", "space_group": "Cc", "property": "the band gap in LAK, TASK, mTASK or HLE17, semilocal stand-ins for a hybrid", "method": {"name": "a meta-GGA made for gaps, starting from the crystal as relaxed in r²SCAN+rVV10", "program": "VASP 6.6.1", "settings": {"functional": "HLE17"}, "run_in": "HLE17", "in_general": "Each meta-GGA is self-consistent on the ground state's structure and magnetic order, without spin–orbit coupling. In our tests against measured gaps, mean errors for s–p semiconductors and wide-gap insulators were: TASK +0.1 and −0.5 eV, mTASK +0.4 and +0.5, LAK −0.2 and −2.4, HLE17 −0.3 and −1.7, and r²SCAN −0.6 and −2.5. All were low for oxides with empty d shells, and TASK averaged −0.7 in oxides and fluorides. VASP gives the levels, and our own scripts find the band edges. Any check in GPAW calls Libxc through a wrapper of our own for LAK and HLE17, and makes some of its PAW files afresh.", "caveats": ["HLE17's authors scaled its exchange and correlation empirically, partly to match semiconductors' measured band gaps, and this crystal may have been among those used."]}, "values": {"band_gap_in_HLE17_in_eV": 2.11, "excess_of_the_least_direct_gap_over_the_band_gap_in_HLE17_in_eV": 0}, "structure": {"cell": {"a": 12.67, "b": 7.368, "c": 12.614, "beta": 109.92}, "sites": [["Li", "4a", 0, 0.1016, 0], ["Li", "4a", 0.2102, 0.3007, 0.6654], ["In", "4a", 0.0222, 0.4035, 0.3127], ["In", "4a", 0.3441, 0.0674, 0.0095], ["Si", "4a", 0.2749, 0.2328, 0.2516], ["Se", "4a", 0.0178, 0.2544, 0.4978], ["Se", "4a", 0.1979, 0.2638, 0.0627], ["Se", "4a", 0.2044, 0.0191, 0.8029], ["Se", "4a", 0.2305, 0.4795, 0.335], ["Se", "4a", 0.3959, 0.2364, 0.6222], ["Se", "4a", 0.4635, 0.2485, 0.3021]], "relaxed_in": "r²SCAN+rVV10", "starting_structure": "a measured one from the Crystallography Open Database"}, "notes_on_the_results": {"notes": ["Band gap in HLE17, by VASP, on the structure that r²SCAN+rVV10 gave: 2.11 eV, direct, at Γ.", "Band gap in r²SCAN+rVV10 itself, by our DFT code in the ground state: 1.95 eV, direct, at Γ."]}, "run_times": {"this_calculation": ["VASP, HLE17 ground state and band-edge search (22 atoms, 24 k-points): 30 min on 16 vCPUs (AMD EPYC)."]}}